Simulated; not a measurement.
{"formula": "CrP2O7", "space_group": "P2_1/c", "property": "band gap", "method": {"name": "HSE06, without phonons or spin–orbit coupling", "program": "dft", "known_error": "In our tests on 44 magnetic insulators of 3d metals, HSE06 missed the measured gap, mostly an edge of absorption, by 0.7 eV on average, and was usually too wide."}, "notes": ["Coordinates of k are in the reciprocal axes of the conventional cell.", "The remaining notes are on the crystal's structure and ground state.", "r²SCAN+U can choose the wrong magnetic order, or give one to a crystal that really has none."], "structure": {"cell": {"a": 7.091, "b": 7.97, "c": 9.205, "beta": 110.29}, "sites": [["Cr", "4e", 0.2242, 0.0078, 0.2529], ["P", "4e", 0.1756, 0.7005, 0.4484], ["P", "4e", 0.4234, 0.2375, 0.5564], ["O", "4e", 0.0389, 0.5791, 0.3295], ["O", "4e", 0.1402, 0.6182, 0.8991], ["O", "4e", 0.1687, 0.676, 0.6103], ["O", "4e", 0.2908, 0.1464, 0.1054], ["O", "4e", 0.3091, 0.1845, 0.3894], ["O", "4e", 0.3936, 0.6498, 0.4504], ["O", "4e", 0.4907, 0.5884, 0.8382]], "relaxed_in": "r²SCAN+U (U = 1 eV on Cr)", "starting_structure": "a calculated one from the Materials Project"}, "values": {"band_gap_eV": 2.15, "gap_type": "direct", "valence_top_at": "Γ", "conduction_bottom_at": "Γ", "least_direct_gap_eV": 2.15, "sizes_of_the_largest_moments_within_atomic_spheres_μB": {"Cr": 1.7}}, "ground_state": {"method": "r²SCAN+U", "program": "dft", "energy_above_hull_meV_per_atom": 23, "band_gap_eV": 0.67, "magnetic_order": "ferromagnetic"}, "notes_on_the_results": {"notes": ["Both edges belong to the majority spin.", "The conduction bands are as low at a point near k = (0.22, 0.03, −0.37), to within 0.01 eV."]}, "run_times": {"this_property": ["HSE06 single point with band energies (40 atoms, 20 k-points, bands at 8 k-points, spin-polarised): 2.6 min on 16 vCPUs (AMD EPYC)."]}}